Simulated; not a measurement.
{"formula": "Cs2Hg3I8", "space_group": "Cm", "property": "relaxed structure and ground state", "method": {"name": "revPBE+D3", "program": "dft", "in_general": "The crystal is relaxed with density functional theory in a plane-wave PAW code, using revPBE+D3, with spin. That is revPBE, a GGA functional, with the D3(BJ) correction for dispersion forces. DFT starts from a learned potential's guess (PET-MAD or PET-OMat) where that lies near the starting structure, and from the starting structure too where the guess goes far. A few collinear magnetic orders are tried wherever a moment survives, and the relaxation keeps the starting symmetry unless such an order lowers it. All this is at 0 K, for perfectly ordered crystals, without zero-point energy, spin–orbit coupling or a Hubbard U.", "caveats": ["Spin–orbit coupling, which is left out, may narrow this gap. In our tests on 207 iodides, pooled over methods from PBE and r²SCAN to hybrids and G₀W₀, it took 0.2 eV off the gap in the median, and up to 0.5."]}, "structure": {"cell": {"a": 7.37, "b": 21.881, "c": 7.614, "beta": 109.56}, "sites": [["Cs", "4b", 0, 0.1249, 0], ["Hg", "2a", 0.2797, 0, 0.5932], ["Hg", "4b", 0.4, 0.1961, 0.6562], ["I", "2a", 0.3739, 0, 0.9741], ["I", "2a", 0.9187, 0, 0.328], ["I", "4b", 0.0156, 0.3032, 1.0397], ["I", "4b", 0.4828, 0.3093, 0.5016], ["I", "4b", 0.52, 0.095, 0.4924]], "relaxed_in": "revPBE+D3", "starting_structure": "a calculated one from the Materials Project", "before_relaxation": {"space_group": "Cm", "cell": {"a": 7.494, "b": 22.362, "c": 7.89, "beta": 109.2}, "sites": [["Cs", "4b", 0, 0.1328, 0], ["Hg", "2a", 0.2146, 0, 0.5385], ["Hg", "4b", 0.3611, 0.1924, 0.6295], ["I", "2a", 0.3013, 0, 0.9017], ["I", "2a", 0.8767, 0, 0.2675], ["I", "4b", 0.0023, 0.3075, 0.9974], ["I", "4b", 0.451, 0.306, 0.4931], ["I", "4b", 0.4538, 0.0957, 0.4472]]}}, "values": {"volume_Å3_per_atom": 44.5, "density_g_per_cm3": 5.4, "formation_energy_eV_per_atom": -0.674, "band_gap_eV": 1.69, "least_direct_gap_eV": 1.69, "magnetic_order": "none"}, "notes_on_the_results": {"notes": ["Relaxed Cs₂Hg₃I₈: space group Cm, 13 atoms in the primitive cell, 44.50 Å³ per atom, 5.40 g/cm³", "Neighbours: Cs has 9 I at 3.88 to 4.42 Å. Hg1 has 4 I (2 at 2.75 and 2 at 2.99 Å) [HgI₄, with angles of 88, 108, 109 and 128°]. Hg2 has 4 I at 2.75 to 2.90 Å [HgI₄ tetrahedron, angles 102 to 116°]. I1 and I2 have 1 Hg at 2.75 Å and 2 Cs at 3.88 to 3.93 Å. I3 has 1 Hg at 2.75 Å and 3 Cs (1 at 3.91, 1 at 4.00 and 1 at 4.03 Å). I4 and I5 have 2 Hg at 2.82 to 2.99 Å (98° apart) and 2 Cs at 4.02 to 4.42 Å.", "Formation energy: −0.674 eV per atom, from bcc Cs (space group Im-3m), bcc Hg (space group Im-3m; revPBE+D3 puts this form 12 meV per atom lower than α-Hg) and solid I₂ (space group Cmce).", "Magnetism: no moments survive from a start with parallel spins.", "Band gap (revPBE+D3): 1.69 eV, direct, at Γ. Spin–orbit coupling, which is left out, may narrow this gap. In our tests on 207 iodides, pooled over methods from PBE and r²SCAN to hybrids and G₀W₀, it took 0.2 eV off the gap in the median, and up to 0.5."]}, "run_times": {"this_calculation": ["revPBE+D3 single point (13 atoms, 15 k-points, spin-polarised): 20 s on 4 vCPUs (AMD EPYC).", "revPBE+D3 relaxation (13 atoms, 15 k-points, 8 steps): 34 s on 4 vCPUs (AMD EPYC).", "revPBE+D3 relaxation (13 atoms, 75 k-points, 2 steps): 12 s on 16 vCPUs (AMD EPYC).", "revPBE+D3 single point with band energies (13 atoms, 20 k-points, bands at 53 k-points): 15 s on 16 vCPUs (AMD EPYC).", "revPBE+D3 single point with band energies (13 atoms, 20 k-points, bands at 11 k-points): 24 s on 4 vCPUs (AMD EPYC).", "s-dftd3, D3 dispersion energies at several volumes (13 atoms): 1 s on 4 vCPUs (AMD EPYC).", "Together these used 12 vCPU-minutes."]}}